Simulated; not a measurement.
{"formula": "CdInAsS", "space_group": "R3m", "property": "orbital make-up of the electronic states", "method": {"name": "r²SCAN+rVV10, with Löwdin's projections of the states", "program": "our DFT code", "known_error": "In our tests on 61 crystals, our DFT code and VASP agreed within 0.05 eV on a centre and 1 point on a share nine times in ten, but another choice of orbitals often changes a share by 10 to 60% of itself, and typically moves a centre by 0.1 eV, or by 0.3 for an early metal's d and 0.7 for a metal's p."}, "notes": ["Our DFT code projects the states on free atoms' orbitals, made orthogonal by Löwdin's method, and our own script averages over energy, so counts and shares are approximate.", "A shell's centre is the mean energy of the middle 80% of its filled states, over all its element's atoms, and its marks are the means around their 10% and 90% points. Its count includes its share of the bonds, so a formally empty shell has one too.", "In our tests against measurement (in arXiv:1505.05245 and arXiv:2007.11150), r²SCAN put the d states of Zn and Cd 1.6 to 3.2 eV too high.", "Energies are from the valence-band top, and states are counted down to −17 eV. A shell may have gaps between its marks, so its centre is a mean and needn't be a level. Weight in a distant band can pull a mark far out, and the centre too.", "The shares of the highest filled and the lowest empty state are means over any states that are degenerate with them. Those within 0.3 eV can differ, since a flatter band nearby can outweigh that state.", "These states are calculated without spin–orbit coupling, which would split In 5p."], "caution": "Some of these results are doubtful; see the notes after them.", "values": {"filled_shells": {"Cd 4d": {"electrons_per_atom": 10.0, "centre_eV": -8.43, "lower_mark_eV": -8.6, "upper_mark_eV": -8.1}, "In 5s": {"electrons_per_atom": 1.0, "centre_eV": -6.03, "lower_mark_eV": -11.5, "upper_mark_eV": -3.0}, "In 5p": {"electrons_per_atom": 1.7, "centre_eV": null, "lower_mark_eV": null, "upper_mark_eV": -1.1}, "As 4s": {"electrons_per_atom": 1.5, "centre_eV": -10.4, "lower_mark_eV": -12.0, "upper_mark_eV": -6.3}, "As 4p": {"electrons_per_atom": 4.0, "centre_eV": -2.2, "lower_mark_eV": -5.4, "upper_mark_eV": -0.8}, "S 3p": {"electrons_per_atom": 5.0, "centre_eV": -3.05, "lower_mark_eV": -5.5, "upper_mark_eV": -1.4}}, "shares_within_0.3_eV_of_the_valence_band_top_percent": {"As 4p": 77, "In 5p": 14, "S 3p": 7, "Cd 4d": 1, "the rest": 2}, "shares_within_0.3_eV_of_the_conduction_band_bottom_percent": {"In 5s": 20, "As 4s": 14, "As 4p": 7, "S 3p": 4, "In 5p": 2, "the rest": 53}, "shares_of_the_highest_filled_state_percent": {"As 4p": 78, "In 5p": 11, "S 3p": 8, "Cd 4d": 1, "the rest": 2}, "shares_of_the_lowest_empty_state_percent": {"In 5s": 25, "As 4s": 17, "As 4p": 1, "the rest": 57}}, "structure": {"cell": {"a": 4.232, "c": 20.628}, "sites": [["Cd", "3a", 0, 0, 0], ["In", "3a", 0, 0, 0.4981], ["As", "3a", 0, 0, 0.8733], ["S", "3a", 0, 0, 0.3753]], "relaxed_in": "r²SCAN+rVV10", "starting_structure": "a calculated one, made by putting other elements into a structure from the Materials Project or the Crystallography Open Database and relaxing it with the learned potential PET-OMat"}, "ground_state": {"method": "r²SCAN+rVV10", "program": "our DFT code", "energy_above_hull_meV_per_atom": 20, "magnetic_order": "none"}, "notes_on_the_results": {"notes": ["Part of In 5p lies far down, among the s bands, which pull its lower mark down to −11.6 eV, and can pull its centre too, which comes out at −4.63 eV, so neither is given as a value.", "At the conduction-band bottom the band is so light that few k-points lie near it, so the shares within 0.3 eV of it may be off by 10 points.", "The rest of the states lies in shells that aren't named, such as most elements' outer s, or in no orbital, as between the atoms. At the conduction-band bottom it is so large that the named shells are a poor description. Most metals' empty p shells aren't projected on, so their neighbours' counts and shares take in part of that weight.", "The remaining notes are on the crystal's structure and ground state.", "At its size, the gap in r²SCAN+rVV10 is typically 20 to 40% too narrow, by our tests, and can be under half the real one."]}, "run_times": {"this_property": ["Our DFT code, r²SCAN+rVV10 single point with density of states (4 atoms, 8×8×8 k-mesh, 15×15×15 k-mesh for the density of states): 17 s on 16 vCPUs (AMD EPYC)."]}}